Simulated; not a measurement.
{"formula": "SrGa12O19", "space_group": "P6_3/mmc", "property": "barrier to an ion's migration", "of": {"ion": "O", "charge": -2, "mechanism": "vacancy", "path": "the easiest"}, "method": {"name": "r²SCAN in a supercell, on paths from nudged elastic bands in the learned potential PET-MAD", "program": "The DFT code, with UPET 0.3.1 and ASE 3.30 for the paths", "known_error": "For doubly charged ions in crystals without moments we have compared only four barriers with measurements, which plain r²SCAN missed by 0.1 to 0.3 eV, three of them too low."}, "notes": ["The barrier is the least energy, above the lowest form of one isolated vacancy, at which the hops that were found join into an endless path. The energy to make the vacancy, its binding to other defects, and zero-point motion are left out.", "The supercell has 192 atoms and repeats every 10.0 Å, with the crystal's lattice held. The vacancy is made by removing O²⁻, against a uniform background charge, so no polaron goes with it.", "The potential's own values, the neighbours at the saddle and the size corrections come from structures that the learned potential PET-MAD relaxed and DFT didn't. The potential was trained on r²SCAN, and has no notion of charge.", "Each energy has its own size correction, for the strain between the defect and its periodic copies, which the potential finds in a cell of 384 atoms. The nearest copies lie hardly farther off in the larger cell, so it shows only part of the strain.", "An element's sites are numbered in the order in which the structure lists them.", "Fixed settings of the search for hops, unless a run says otherwise: BFGS relaxes the defect's forms to 0.015 eV/Å or for 150 steps, whichever comes first. A band starts with 5 to 9 images between its ends, and has springs of 1 eV/Å² and the improved tangent. FIRE moves it to 0.3 eV/Å or for 25 steps, and then, with its top image climbing and looser limits for the others, to 0.04 eV/Å or for 80 steps. A band that passes a resting place is split there. A top image that hasn't settled is then moved on its own, by BFGS. A hop is given up if its ends relax to other places, if over 0.12 eV/Å is left on its top image, or if an atom jumps over 2.2 Å between images. In a larger cell BFGS relaxes each form and saddle to 0.01 eV/Å or for 110 steps, with a saddle kept from moving along its band. Any band still running 120 minutes into the search is stopped, and so is any relaxation at 180 minutes.", "Fixed settings of DFT's correction of a hop: it takes up to 10 quasi-Newton steps, which start from the potential's force constants and move no atom over 0.2 Å. They end once the next is predicted to change the energy by under 0.02 eV, or 0.06 after the last that is allowed, and that change is added. A saddle whose first forces reach 0.15 eV/Å (rms) is also tested by a step off it.", "The remaining notes are on the crystal's structure and ground state.", "The gap in r²SCAN is typically 20 to 30% too narrow, by our tests."], "caution": "Some of these results are doubtful; see the notes after them.", "values": {"barrier_eV": 1.13, "path_crosses_the_crystal": "in the ab plane", "hops_calculated_in_DFT": [{"between": "O3 and O5", "length_Å": 2.8, "saddle_above_the_lowest_form_eV": 0.91}, {"between": "O2 and O5", "length_Å": 2.71, "saddle_above_the_lowest_form_eV": 1.13}, {"between": "O3 and O3", "length_Å": 3.17, "direction": "along a", "saddle_above_the_lowest_form_eV": 1.34}], "energy_above_the_lowest_form_eV": {"O3": 0.0, "O2": 0.18, "O5": 0.2}, "neighbours_of_the_moving_ion": {"at_the_limiting_saddle": "2 Ga at 1.76 Å and 4 O at 2.52 to 2.79 Å", "nearest_other_atom_there": "Ga at 2.64 Å", "nearest_Ga_there_had_they_not_moved": "1.51 Å", "nearest_Ga_when_it_is_on_its_lattice_site": "3 at 1.89 to 1.94 Å"}, "size_correction_in_the_barrier_eV": -0.05, "by_the_learned_potential_alone": {"barrier_eV": 1.3, "energies_along_the_limiting_hop_without_size_correction_eV": [0.29, 0.41, 1.07, 1.34, 0.5, 0.52, 0.63, 0.74, 0.31], "limiting_hop_bows_by_Å": 0.4}}, "structure": {"cell": {"a": 5.799, "c": 22.78}, "sites": [["Sr", "2c", "1/3", "2/3", 0.25], ["Ga", "2a", 0, 0, 0], ["Ga", "2b", 0, 0, 0.25], ["Ga", "4f", "1/3", "2/3", 0.5273], ["Ga", "4f", "1/3", "2/3", 0.69], ["Ga", "12k", 0.1681, 0.3362, 0.1095], ["O", "4e", 0, 0, 0.1501], ["O", "4f", "1/3", "2/3", 0.0553], ["O", "6h", 0.8177, 0.6354, 0.25], ["O", "12k", 0.1554, 0.3108, 0.5526], ["O", "12k", 0.4955, 0.991, 0.1502]], "relaxed_in": "r²SCAN", "starting_structure": "a calculated one from the Materials Cloud three-dimensional crystals database, as copied in the data set Massive Atomic Diversity"}, "ground_state": {"method": "r²SCAN", "program": "dft", "energy_above_hull_meV_per_atom": 0, "magnetic_order": "none"}, "notes_on_the_results": {"notes": ["As the potential relaxes it, without DFT, the vacancy is lowest at O3. It is 0.27 eV higher at O2 (1 atom of Ga has moved 1.2 Å), 0.28 eV higher at O5, 0.72 eV higher at O1 and 1.52 eV higher at O4.", "For the limiting saddle and the other forms, DFT's energy is that of a structure which the potential relaxed and DFT didn't, since DFT's forces on it were already small.", "In the potential, and before any correction for the cell's size, the limiting hop has a resting place on the way, 0.84 eV below the saddle.", "On the potential's vacancy and saddle, r²SCAN found forces of 0.05 eV/Å (rms). Relaxing the vacancy in r²SCAN moved atoms by up to 0.12 Å. That took 1 step for the vacancy.", "No barrier is given for all three directions, since DFT didn't settle the saddle in 10 steps from the learned potential's structure.", "In the supercell the potential has 1.34 eV for the saddle that limits its own easiest path, and on the same structures, with no atom moved, a second potential, PET-OMat, has 1.71 eV.", "The search follows a limited number of forms and hops, and can miss a lower path. Of 20 candidate hops, 9 were followed to a saddle."]}, "run_times": {"this_property": ["The learned potential PET-MAD, relaxations and nudged elastic bands for a vacancy's hops (191 atoms, at least 9 paths, minima and saddles relaxed again with 383 atoms): 22 min on 16 vCPUs (Intel Xeon).", "The learned potential PET-MAD, finite-difference Hessian to precondition DFT's steps, 6 runs (191 atoms): 4.4 to 10 min each on 4 vCPUs, summing to 52 min.", "r²SCAN single point, 9 runs (191 atoms, 1 k-point, charged cell): 79 s to 2.1 min each on 16 vCPUs, summing to 16 min.", "Together these used 14 vCPU-hours."]}}